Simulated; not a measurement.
{"formula": "TlIn2GaF6", "space_group": "R-3", "property": "spin–orbit splittings at the band edges", "method": {"name": "r²SCAN with spin–orbit coupling", "program": "dft", "known_error": "In our tests on 11 semiconductors with no atom heavier than tellurium, r²SCAN's split-off energies were typically 5% under the measured ones (in Carrier and Wei, arXiv:cond-mat/0403409), while its gaps are usually too narrow, and its spin splittings have had only one test against measurement (Sakano et al., arXiv:1205.3005)."}, "notes": ["The bands, and so the gap, were made self-consistent with spin–orbit coupling, with no atom moved.", "The crystal has an inversion, which with time reversal keeps every level twofold, so no band's spins are split.", "Coordinates of k are in the reciprocal axes of the conventional cell.", "The remaining notes are on the crystal's structure and ground state.", "Without spin–orbit coupling, the gap in r²SCAN of a halide of Tl or Pb is typically about 10% too narrow.", "With spin–orbit coupling a gap in r²SCAN is usually too narrow, so it needn't be nearer the real one than the gap without."], "structure": {"cell": {"a": 6.823, "c": 13.259}, "sites": [["Tl", "3a", 0, 0, 0], ["In", "6c", 0, 0, 0.2617], ["Ga", "3b", 0, 0, 0.5], ["F", "18f", 0.0248, 0.2304, 0.5891]], "relaxed_in": "r²SCAN", "starting_structure": "a calculated one from the Alexandria database"}, "values": {"r²SCAN_gap_without_the_coupling_eV": 2.93, "r²SCAN_gap_with_the_coupling_eV": 2.82, "valence_top_at": "near k = (0.01, 0.01, 0.67)", "conduction_bottom_at": "near k = (0.72, −0.43, 0.46)", "valence_spin_splitting_meV": 0, "valence_spin_splitting_coefficient_α_eV_Å": 0, "conduction_spin_splitting_meV": 0, "conduction_spin_splitting_coefficient_α_eV_Å": 0}, "ground_state": {"method": "r²SCAN", "program": "dft", "energy_above_hull_meV_per_atom": 42, "magnetic_order": "none"}, "notes_on_the_results": {"notes": ["Without the coupling, neither edge is a threefold level that lies clear of the other bands, so no split-off energy is given.", "The remaining notes are on the crystal's structure and ground state.", "The crystal's relaxation began in space group P-1 with 10 atoms in the primitive cell, and ended within 0.03 Å of the higher symmetry of space group R-3."]}, "run_times": {"this_property": ["r²SCAN+SOC single point with band energies (10 atoms, 48 k-points, with a search for the band edges over many further k-points): 22 s on 16 vCPUs (Intel Xeon)."]}}